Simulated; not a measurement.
{"formula": "BaCa2CdBr8", "space_group": "P2/m", "property": "refractive index and optical absorption", "method": {"name": "r²SCAN+rVV10 by independent particles, moved to HSE06's gap, without excitons, local fields, phonons or spin–orbit coupling", "program": "dft", "known_error": "In our tests on 54 crystals with direct gaps over 1.2 eV, it missed the refractive index measured below the gap by 3% on average, while Abbe numbers were about a quarter too high, and absorption near the edge was often only half the measured."}, "notes": ["The onsets rest on HSE06's gap, which is too narrow in such halides, and leave out excitons, which lower a real edge and so take back part of that error. In our tests on five, that gap lay from 1.5 eV under the measured edge of absorption to 0.3 above it.", "The remaining notes are on the crystal's structure and ground state.", "The gap of a halide in r²SCAN+rVV10 is typically 25 to 35% too narrow, by our tests."], "caution": "Some of these results are doubtful; see the notes after them.", "structure": {"cell": {"a": 6.621, "b": 8.826, "c": 6.898, "beta": 90.74}, "sites": [["Ba", "1a", 0, 0, 0], ["Ca", "2l", 0.5, 0.2625, 0.5], ["Cd", "1b", 0, 0.5, 0], ["Br", "2m", 0.2663, 0, 0.6235], ["Br", "2n", 0.2476, 0.5, 0.6601], ["Br", "4o", 0.2526, 0.2813, 0.1531]], "relaxed_in": "r²SCAN+rVV10", "starting_structure": "a calculated one from the Alexandria database"}, "values": {"refractive_index_at_long_wavelengths": 1.81, "electronic_permittivity": 3.29, "refractive_index_at_589_nm": 1.85, "refractive_index_at_589_nm_by_polarisation": {"at 30° from c": 1.84, "at 31° from a": 1.85, "along b": 1.87}, "birefringence_at_long_wavelengths": 0.024, "birefringence_at_589_nm": 0.024, "abbe_number": 30, "onset_of_direct_absorption_at_1_per_μm_eV": 4.5, "onset_above_band_gap_eV": 0.13, "onset_of_direct_absorption_at_10_per_μm_eV": 5.02, "direct_absorption_at_589_nm_per_μm": 0, "efficiency_of_an_ideal_solar_cell_0.5_μm_thick_by_direct_absorption_percent": 0.0}, "ground_state": {"method": "r²SCAN+rVV10", "program": "dft", "energy_above_hull_meV_per_atom": 69, "magnetic_order": "none"}, "notes_on_the_results": {"notes": ["Every transition is moved up by 0.69 eV, which makes the least direct gap 4.37 eV, as in HSE06. That is also its band gap.", "The transition across r²SCAN+rVV10's least direct gap, at Γ, is weak: its Kane energy 2|p|²/m is 0.81 eV, as a mean over polarisations. The first transition at that point whose mean Kane energy is 1 eV or more lies 0.13 eV higher.", "Some polarisation reaches 1 per μm at 4.40 eV, and at 4.81 eV all of them do, a spread of 0.42 eV. The first polarisation lies at 30° from c and the last along b, 90° apart.", "Up to 11 eV, the mean ε₂, smoothed by 0.1 eV, has peaks of 0.94 at 5.1 eV, 5.5 at 7.1 eV and 5.1 at 8.2 eV.", "Spin–orbit coupling, which is left out, narrows the band gap by 0.09 eV, and may move the onsets by as much."]}, "run_times": {"this_property": ["HSE06 single point with band energies (12 atoms, 16 k-points, bands at 6 k-points): 20 s on 16 vCPUs (Intel Xeon).", "r²SCAN+rVV10 single point with independent-particle optics (12 atoms, 48 k-points, 24-point k-mesh for the optics, 138 bands, k·p interpolation between the k-points): 3.2 min on 4 vCPUs (Intel Xeon).", "r²SCAN+rVV10 single point with independent-particle optics (12 atoms, 48 k-points, 1 k-point for the optics, 48 empty bands): 79 s on 4 vCPUs (Intel Xeon).", "Together these used 23 vCPU-minutes."]}}